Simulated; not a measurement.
{"subject": "A step of wet etching: the Si–N bond of Si(NH₂)₃–NH₂, attacked in water by water, with 1 further water molecule", "context": "The cluster is a free molecule that stands for one site of silicon nitride, with no lattice to hold it. The etchant is met in rinses and every aqueous bath. Clusters and etchants are crossed systematically, so this needn't be a workable etch, and one step's rate isn't a film's etch rate.", "cluster_smiles": "N[Si:1](N)(N)[NH2:2]", "etchant_smiles": "[OH2:3]", "numbered_atoms": "1 is the centre, 2 leaves it, and 3 or an atom like it attacks. Protons on N, O, S and halogens are free to move, so the names are of the starting forms.", "total_charge": 0, "method": {"search": "A learned potential (OrbMol-v2), with a correction for the solvent that we fitted to DFT, searched at random for the complexes, intermediates and saddles, with protons passing directly or by way of the other molecules. It kept only paths on which the named etchant breaks the named bond, though a water may bind the centre too, and which leave the cluster's other bonds whole. So an attack by another of the molecules, on another bond or on a capping group may be faster. Most of that search ran on a quicker network that we taught to copy the potential, which then refined the lowest. All structures are closed shells, so no path by way of radicals, or of the solid's own electrons and holes, was searched.", "structures_and_vibrations": "B3LYP-D4 in PySCF, in a C-PCM continuum of water with SMD's radii (but at least 2 Å for metals), then converged the lowest candidates, followed each saddle downhill to both its ends by relaxations in short steps, and gave the vibrations, by differences of its forces. Its basis is def2-SVP on H to F, and def2-TZVP on heavier atoms without the main groups' f functions, with diffuse functions on N, chalcogens and halogens. Every structure, vibration and energy here is from DFT or beyond. ", "energies": "Final energies are single points by PySCF, in the def2-TZVPD basis with density fitting, in SMD's continuum of water at 25 °C, with SMD18's radii for Br and I and at least 2 Å for each metal. Elements past Kr have def2's scalar-relativistic core potentials, and there is no other relativity, no spin–orbit coupling and no counterpoise correction. The second continuum is C-PCM, with 1.2 times the van der Waals radii (1.32 Å for H, and at least 2.4 Å for metals) and no surface tensions. The values in a vacuum are on the same structures. There most ions with two or more negative charges don't bind their last electrons, which only the basis holds in. CCSD(T) is a composite estimate of its basis limit in a vacuum, with ωB97M-V's solvation energy added: Hartree–Fock in quadruple zeta, MP2's correlation extrapolated from triple and quadruple zeta (both by PySCF), and Psi4's DLPNO-CCSD(T) less its local MP2 in triple zeta, with its normal cut-offs, but for a tight one on pairs and looser ones on triples. The bases are jun-cc-pV(n+d)Z for H, B to F and Al to Cl, cc-pwCVnZ for the d block, and aug-cc-pwCVnZ less its highest diffuse shell for the heavier p block, with core potentials from Cu on. The d block's outer cores and the heavier p block's d shells are correlated, and other cores are frozen. On 14 small reactions of ours, the local approximation was 0.014 eV (0.6% of their mean size) from canonical CCSD(T) on average, and at most 0.04 eV (3%), and bound every complex a little too weakly.", "charges_and_bond_orders": "Charges, Wiberg's bond orders (both in intrinsic atomic orbitals) and frontier levels are ωB97M-V's in SMD. Atoms are numbered by their lines in that point's own structure, and angles are in degrees.", "free_energies": "A free energy adds to each method's energy the zero-point and thermal terms of a rigid rotor and harmonic oscillator, with Grimme's free-rotor entropy for soft modes, at 1 mol/L. Each state is the lowest arrangement that was found for it, with no symmetry number or entropy of conformers, so values are for one bond. Changes of conformer and of hydrogen bonds, the moves of protons away from an intermediate's centre or within the reactants' and products' complexes, and a metal's uptake of water are all taken to be fast.", "barriers_and_rates": "The barrier is the largest rise in free energy along the path, from the separate reactants, their complex, or any intermediate that is reached before that rise's top. B3LYP-D4, with estimated thermal terms, judges which minima off the path are so reached. But where such a minimum seemed deep enough to raise the barrier, and its way in lay within about 30 kJ/mol of that top, ωB97M-V at 25 °C settles it for all methods. Every method's barrier is along the path that is lowest by ωB97M-V, which needn't be its own lowest. Rates are Eyring's, with no tunnelling or recrossing. The continuum is that of pure water at 25 °C at every temperature, which is a rough stand-in for a hot or concentrated bath, and its own entropy is counted in the energy. Bringing molecules together costs a gas's entropy here, so a barrier from the separate reactants probably grows too fast with temperature, by roughly 15 kJ/mol in 100 K, and these rates give no reliable activation energy."}, "known_errors": "These calculations missed their check against measurements, in every method. On 31 measured rates of molecules in water, ωB97M-V's barriers are 13 kJ/mol (17%) off on average, which is over a hundredfold in rate. It orders 49 of 53 clearly different pairs of molecules' rates rightly, but its differences are about as far off as the measured ones are large. Against 19 etch rates of Si, Ge and their compounds, each taken as one site's barrier, it's 27 kJ/mol (30%) off, and orders only 16 of 21 clear pairs rightly, so it doesn't predict selectivities. Its 22 activation energies are 30 kJ/mol (51%) too low on average. No molecule tested an oxidation, fluoride's attack on Si, or any bond of Si or Ge but Si–O, and nothing tested HfO₂, ZrO₂, a low-k film or any III–V compound but AlN. For Si–N bonds, ωB97M-V's barriers are 38 kJ/mol (40%) too low on average against six etch rates of silicon nitride, and they wrongly make it faster than silica in dilute HF. In our own tests, three new searches in place of the one, with an earlier and less thorough way of following them up, moved 102 barriers by 4 kJ/mol (6%) on average, 13 of them by over 10, and by at most 26. Converging and vibrating the structures again in a triple-zeta basis on every atom moved 21 smaller cases' barriers by 1.2 kJ/mol (1.4%) on average, and by at most 4. The forces leave out the grid's response. Adding it, on a finer grid, moved 34 structures' free energies by 0.3 kJ/mol on average (0.4% of a typical barrier), and by at most 3.", "separate_reactants": {"about": "The zero of every level is the cluster alone at 1 mol/L, and the etchant together with its waters at 27.7 mol/L, which is pure water's 55.3 shared among such clusters, each in the continuum.", "cluster": {"centre": "Si2", "centre's_charge": 1.73, "centre's_neighbours": [{"atoms": "Si2–N5", "group": "NH₂, which leaves", "length_ang": 1.724, "bond_order": 0.8, "charge": -1.06, "hydrogen_bonds_accepted": 0}, {"atoms": "Si2–N1", "group": "NH₂", "length_ang": 1.724, "bond_order": 0.8, "charge": -1.06, "hydrogen_bonds_accepted": 0, "angle_from_the_leaving_atom": 103}, {"atoms": "Si2–N3", "group": "NH₂", "length_ang": 1.724, "bond_order": 0.8, "charge": -1.06, "hydrogen_bonds_accepted": 0, "angle_from_the_leaving_atom": 103}, {"atoms": "Si2–N4", "group": "NH₂", "length_ang": 1.724, "bond_order": 0.8, "charge": -1.06, "hydrogen_bonds_accepted": 0, "angle_from_the_leaving_atom": 123}], "highest_filled_eV": -9.204, "lowest_empty_eV": 0.841}, "etchant_with_its_waters": {"molecules": "2 H₂O", "highest_filled_eV": -11.431}}, "mechanism": "associative: the centre takes a new group, and the bond breaks afterwards", "lowest_path_found": [{"point": "the reactants' complex", "molecules": "SiH₈N₄ + 2 H₂O", "free_energy_at_25_C_kJ_per_mol": {"ωB97M-V": 13.9, "PBE0-D3(BJ)": 5.7, "r²SCAN-D4": 5.9, "LC-ωPBE-D3(BJ)": 12.3, "CCSD(T)": 16.9, "ωB97M-V in C-PCM": 17.6}, "energy_without_thermal_terms_by_ωB97M-V_kJ_per_mol": -33.6, "centre": "Si2", "centre's_charge": 1.75, "centre's_neighbours": [{"atoms": "Si2–N5", "group": "NH₂, which leaves", "length_ang": 1.711, "bond_order": 0.83, "charge": -1.05, "hydrogen_bonds_accepted": 0}, {"atoms": "Si2–N1", "group": "NH₂", "length_ang": 1.739, "bond_order": 0.75, "charge": -1.02, "hydrogen_bonds_accepted": 1, "angle_from_the_leaving_atom": 104}, {"atoms": "Si2–N3", "group": "NH₂", "length_ang": 1.716, "bond_order": 0.83, "charge": -1.05, "hydrogen_bonds_accepted": 0, "angle_from_the_leaving_atom": 105}, {"atoms": "Si2–N4", "group": "NH₂", "length_ang": 1.745, "bond_order": 0.74, "charge": -1.02, "hydrogen_bonds_accepted": 1, "angle_from_the_leaving_atom": 117}]}, {"point": "saddle 1", "what": "Between the two ends of its descents, Si2–O7 forms, H17 moves from O6 to N5 and H18 moves from O7 to O6.", "unstable_mode_per_cm": "291i", "that_mode_mostly_changes": ["O6–H18", "O7–H18"], "free_energy_at_25_C_kJ_per_mol": {"ωB97M-V": 89.7, "PBE0-D3(BJ)": 83.7, "r²SCAN-D4": 75.8, "LC-ωPBE-D3(BJ)": 87.2, "CCSD(T)": 98.2, "ωB97M-V in C-PCM": 95.3}, "energy_without_thermal_terms_by_ωB97M-V_kJ_per_mol": 44.3, "centre": "Si2", "centre's_charge": 1.72, "centre's_neighbours": [{"atoms": "Si2–N5", "group": "NH₃, which leaves", "length_ang": 1.877, "bond_order": 0.5, "charge": -0.8, "hydrogen_bonds_accepted": 0}, {"atoms": "Si2–N1", "group": "NH₂", "length_ang": 1.707, "bond_order": 0.85, "charge": -1.04, "hydrogen_bonds_accepted": 0, "angle_from_the_leaving_atom": 111}, {"atoms": "Si2–N3", "group": "NH₂", "length_ang": 1.749, "bond_order": 0.76, "charge": -1.06, "hydrogen_bonds_accepted": 0, "angle_from_the_leaving_atom": 101}, {"atoms": "Si2–N4", "group": "NH₂", "length_ang": 1.708, "bond_order": 0.84, "charge": -1.04, "hydrogen_bonds_accepted": 0, "angle_from_the_leaving_atom": 109}, {"atoms": "Si2–O7", "group": "OH₂", "length_ang": 2.269, "bond_order": 0.23, "charge": -0.82, "hydrogen_bonds_accepted": 0, "angle_from_the_leaving_atom": 77}], "other_changing_bonds": [{"atoms": "O6–H18", "length_ang": 1.339, "bond_order": 0.33}, {"atoms": "O7–H18", "length_ang": 1.112, "bond_order": 0.54}]}, {"point": "intermediate 1", "what": "an adduct", "molecules": "SiH₁₀N₄O + H₂O", "free_energy_at_25_C_kJ_per_mol": {"ωB97M-V": 2.6, "PBE0-D3(BJ)": 0.1, "r²SCAN-D4": -4.7, "LC-ωPBE-D3(BJ)": 1.7, "CCSD(T)": 5.4, "ωB97M-V in C-PCM": 9.2}, "energy_without_thermal_terms_by_ωB97M-V_kJ_per_mol": -57.7, "note": "It's the same molecule as intermediate 2, but for its conformer and any protons away from the centre, with a like group named as the one that leaves. So no saddle need be crossed between them.", "centre": "Si2", "centre's_charge": 1.72, "centre's_neighbours": [{"atoms": "Si2–N5", "group": "NH₃, which leaves", "length_ang": 2.114, "bond_order": 0.34, "charge": -0.77, "hydrogen_bonds_accepted": 0}, {"atoms": "Si2–N1", "group": "NH₂", "length_ang": 1.766, "bond_order": 0.72, "charge": -1.03, "hydrogen_bonds_accepted": 1, "angle_from_the_leaving_atom": 85}, {"atoms": "Si2–N3", "group": "NH₂", "length_ang": 1.765, "bond_order": 0.72, "charge": -1.02, "hydrogen_bonds_accepted": 1, "angle_from_the_leaving_atom": 85}, {"atoms": "Si2–N4", "group": "NH₂", "length_ang": 1.734, "bond_order": 0.8, "charge": -1.04, "hydrogen_bonds_accepted": 0, "angle_from_the_leaving_atom": 86}, {"atoms": "Si2–O7", "group": "OH", "length_ang": 1.74, "bond_order": 0.6, "charge": -0.96, "hydrogen_bonds_accepted": 0, "angle_from_the_leaving_atom": 179}]}, {"point": "saddle 2", "what": "Between the two ends of its descents, Si2–N5 breaks.", "unstable_mode_per_cm": "99i", "that_mode_mostly_changes": ["Si2–N5"], "free_energy_at_25_C_kJ_per_mol": {"ωB97M-V": -0.2, "PBE0-D3(BJ)": 0.7, "r²SCAN-D4": -4.7, "LC-ωPBE-D3(BJ)": 2.5, "CCSD(T)": 4.7, "ωB97M-V in C-PCM": 3.1}, "energy_without_thermal_terms_by_ωB97M-V_kJ_per_mol": -44.2, "note": "By ωB97M-V, with the thermal terms, it lies under a neighbouring minimum, and so is no barrier from that side.", "centre": "Si2", "centre's_charge": 1.77, "centre's_neighbours": [{"atoms": "Si2–N5", "group": "NH₃, which leaves", "length_ang": 2.627, "bond_order": 0.15, "charge": -0.83, "hydrogen_bonds_accepted": 0}, {"atoms": "Si2–N1", "group": "NH₂", "length_ang": 1.725, "bond_order": 0.79, "charge": -1.05, "hydrogen_bonds_accepted": 0, "angle_from_the_leaving_atom": 80}, {"atoms": "Si2–N3", "group": "NH₂", "length_ang": 1.754, "bond_order": 0.72, "charge": -1.01, "hydrogen_bonds_accepted": 1, "angle_from_the_leaving_atom": 78}, {"atoms": "Si2–N4", "group": "NH₂", "length_ang": 1.727, "bond_order": 0.79, "charge": -1.06, "hydrogen_bonds_accepted": 0, "angle_from_the_leaving_atom": 81}, {"atoms": "Si2–O7", "group": "OH", "length_ang": 1.691, "bond_order": 0.68, "charge": -0.94, "hydrogen_bonds_accepted": 0, "angle_from_the_leaving_atom": 177}]}, {"point": "the products' complex", "molecules": "SiH₇N₃O + NH₃ + H₂O", "free_energy_at_25_C_kJ_per_mol": {"ωB97M-V": -38.5, "PBE0-D3(BJ)": -44.3, "r²SCAN-D4": -49.3, "LC-ωPBE-D3(BJ)": -38.5, "CCSD(T)": -36.0, "ωB97M-V in C-PCM": -36.7}, "energy_without_thermal_terms_by_ωB97M-V_kJ_per_mol": -79.5, "centre": "Si2", "centre's_charge": 1.79, "centre's_neighbours": [{"atoms": "Si2–N5", "group": "NH₃, which leaves", "length_ang": 3.794, "bond_order": 0, "charge": -0.83, "hydrogen_bonds_accepted": 1}, {"atoms": "Si2–N1", "group": "NH₂", "length_ang": 1.711, "bond_order": 0.82, "charge": -1.06, "hydrogen_bonds_accepted": 0}, {"atoms": "Si2–N3", "group": "NH₂", "length_ang": 1.715, "bond_order": 0.81, "charge": -1.06, "hydrogen_bonds_accepted": 0}, {"atoms": "Si2–N4", "group": "NH₂", "length_ang": 1.744, "bond_order": 0.73, "charge": -1.03, "hydrogen_bonds_accepted": 1}, {"atoms": "Si2–O7", "group": "OH", "length_ang": 1.644, "bond_order": 0.76, "charge": -0.96, "hydrogen_bonds_accepted": 0}]}], "barrier": {"at_25_C_kJ_per_mol": {"ωB97M-V": 89.7, "PBE0-D3(BJ)": 83.7, "r²SCAN-D4": 75.8, "LC-ωPBE-D3(BJ)": 87.2, "CCSD(T)": 98.2, "ωB97M-V in C-PCM": 95.3}, "range_over_the_methods_kJ_per_mol": 22.4, "that_range_as_percent_of_ωB97M-V's_barrier": 25, "by_ωB97M-V_it_runs": "from the separate reactants to saddle 1", "its_parts_by_ωB97M-V_kJ_per_mol": {"energy_in_a_vacuum": 58.2, "the_continuum": -13.9, "zero_point_energy": 6.5, "thermal_enthalpy": -4.6, "minus_T_times_entropy": 43.5}, "the_same_rise_by_the_structures'_B3LYP-D4_kJ_per_mol": 92.4}, "rates": [{"celsius": 25, "barrier_by_ωB97M-V_kJ_per_mol": 89.7, "log10_of_the_rate_per_second_in_pure_water": {"ωB97M-V": -2.9, "PBE0-D3(BJ)": -1.9, "r²SCAN-D4": -0.5, "LC-ωPBE-D3(BJ)": -2.5, "CCSD(T)": -4.4, "ωB97M-V in C-PCM": -3.9}}, {"celsius": 80, "barrier_by_ωB97M-V_kJ_per_mol": 97.8, "log10_of_the_rate_per_second_in_pure_water": {"ωB97M-V": -1.6, "PBE0-D3(BJ)": -0.7, "r²SCAN-D4": 0.5, "LC-ωPBE-D3(BJ)": -1.2, "CCSD(T)": -2.9, "ωB97M-V in C-PCM": -2.4}}, {"celsius": 160, "barrier_by_ωB97M-V_kJ_per_mol": 109.8, "log10_of_the_rate_per_second_in_pure_water": {"ωB97M-V": -0.3, "PBE0-D3(BJ)": 0.4, "r²SCAN-D4": 1.4, "LC-ωPBE-D3(BJ)": 0.0, "CCSD(T)": -1.3, "ωB97M-V in C-PCM": -1.0}}], "another_path": {"mechanism": "associative: the centre takes a new group, and the bond breaks afterwards", "points": ["the reactants' complex", {"point": "saddle 3", "what": "Between the two ends of its descents, Si2–O7 forms, H16 moves from O6 to N3 and H18 moves from O7 to O6.", "unstable_mode_per_cm": "130i", "that_mode_mostly_changes": ["Si2–O7"], "free_energy_at_25_C_kJ_per_mol": {"ωB97M-V": 92.0, "PBE0-D3(BJ)": 88.0, "r²SCAN-D4": 80.2, "LC-ωPBE-D3(BJ)": 91.3, "CCSD(T)": 100.9, "ωB97M-V in C-PCM": 100.1}, "energy_without_thermal_terms_by_ωB97M-V_kJ_per_mol": 46.6, "centre": "Si2", "centre's_charge": 1.75, "centre's_neighbours": [{"atoms": "Si2–N5", "group": "NH₂, which leaves", "length_ang": 1.72, "bond_order": 0.82, "charge": -1.06, "hydrogen_bonds_accepted": 0}, {"atoms": "Si2–N1", "group": "NH₂", "length_ang": 1.703, "bond_order": 0.85, "charge": -1.04, "hydrogen_bonds_accepted": 0, "angle_from_the_leaving_atom": 103}, {"atoms": "Si2–N3", "group": "NH₃", "length_ang": 1.867, "bond_order": 0.51, "charge": -0.78, "hydrogen_bonds_accepted": 0, "angle_from_the_leaving_atom": 106}, {"atoms": "Si2–N4", "group": "NH₂", "length_ang": 1.703, "bond_order": 0.85, "charge": -1.05, "hydrogen_bonds_accepted": 0, "angle_from_the_leaving_atom": 103}, {"atoms": "Si2–O7", "group": "OH", "length_ang": 2.652, "bond_order": 0.13, "charge": -1.03, "hydrogen_bonds_accepted": 1, "angle_from_the_leaving_atom": 177}], "other_changing_bonds": [{"atoms": "O6–H18", "length_ang": 1.066, "bond_order": 0.6}, {"atoms": "O7–H18", "length_ang": 1.436, "bond_order": 0.27}]}, {"point": "intermediate 2", "what": "an adduct", "molecules": "SiH₁₀N₄O + H₂O", "free_energy_at_25_C_kJ_per_mol": {"ωB97M-V": 2.2, "PBE0-D3(BJ)": -0.1, "r²SCAN-D4": -5.0, "LC-ωPBE-D3(BJ)": 1.5, "CCSD(T)": 4.8, "ωB97M-V in C-PCM": 9.1}, "energy_without_thermal_terms_by_ωB97M-V_kJ_per_mol": -58.6, "note": "It's the same molecule as intermediate 1, but for its conformer and any protons away from the centre, with a like group named as the one that leaves. So no saddle need be crossed between them.", "centre": "Si2", "centre's_charge": 1.72, "centre's_neighbours": [{"atoms": "Si2–N5", "group": "NH₂, which leaves", "length_ang": 1.763, "bond_order": 0.72, "charge": -1.02, "hydrogen_bonds_accepted": 1}, {"atoms": "Si2–N1", "group": "NH₂", "length_ang": 1.765, "bond_order": 0.72, "charge": -1.02, "hydrogen_bonds_accepted": 1, "angle_from_the_leaving_atom": 115}, {"atoms": "Si2–N3", "group": "NH₃", "length_ang": 2.113, "bond_order": 0.34, "charge": -0.77, "hydrogen_bonds_accepted": 0, "angle_from_the_leaving_atom": 85}, {"atoms": "Si2–N4", "group": "NH₂", "length_ang": 1.736, "bond_order": 0.79, "charge": -1.05, "hydrogen_bonds_accepted": 0, "angle_from_the_leaving_atom": 123}, {"atoms": "Si2–O6", "group": "OH", "length_ang": 1.74, "bond_order": 0.6, "charge": -0.96, "hydrogen_bonds_accepted": 0, "angle_from_the_leaving_atom": 92}]}, "intermediate 1", "saddle 2", "the products' complex"], "barrier_at_25_C_kJ_per_mol": {"ωB97M-V": 92.0, "PBE0-D3(BJ)": 88.0, "r²SCAN-D4": 80.2, "LC-ωPBE-D3(BJ)": 91.3, "CCSD(T)": 100.9, "ωB97M-V in C-PCM": 100.1}}, "net_reaction": {"about": "That bond's reaction with the neutral reagent, between separate molecules in the continuum with no explicit water, each at 1 mol/L but for water, which is pure. Against eight measured equilibria, ωB97M-V's net reactions are 28 kJ/mol (109%) too favourable for the four in which HF replaces a borate's OH, and 6 (47%) off on average for the rest.", "smiles": "N[Si](N)(N)N + O >> N + N[Si](N)(N)O", "free_energy_at_25_C_kJ_per_mol": {"ωB97M-V": -51.2, "PBE0-D3(BJ)": -48.8, "r²SCAN-D4": -53.6, "LC-ωPBE-D3(BJ)": -48.7, "CCSD(T)": -50.5, "ωB97M-V in C-PCM": -54.9}, "energy_without_thermal_terms_by_ωB97M-V_kJ_per_mol": -41.9}, "starts_in_the_search": 10424, "series": ["Si–NH₂, with NH₂ or OH on the centre, in which what changes is the number of OH groups on the centre", "Si–NH₂, with NH₂ or F on the centre, in which what changes is the number of F groups on the centre", "Si–NH₂, with NH₂ or NHSiH₃ on the centre, in which what changes is the number of NHSiH₃ groups on the centre", "Si(NH₂)₃ bound to N, in which what changes is the group that leaves", "Si(NH₂)₃–NH₂ with each etchant"], "structures_ang": {"the separate cluster": ["N -1.198 -1.166 0.421", "Si 0.000 -0.001 -0.001", "N 0.064 1.573 0.702", "N -0.334 0.322 -1.661", "N 1.466 -0.730 0.536", "H -1.166 -1.616 1.333", "H -2.162 -1.032 0.125", "H -0.646 2.262 0.464", "H 0.356 1.682 1.670", "H -0.529 -0.448 -2.296", "H 0.169 1.063 -2.143", "H 2.333 -0.197 0.517", "H 1.647 -1.711 0.332"], "the reactants' complex": ["N -0.386 -0.174 -1.646", "Si -0.897 0.337 -0.064", "N -2.528 0.750 0.273", "N -0.491 -1.043 0.923", "N -0.023 1.781 0.212", "O 2.275 -0.973 1.398", "O 2.460 -0.581 -1.421", "H -0.500 0.510 -2.395", "H -0.733 -1.074 -1.978", "H -2.945 1.584 -0.137", "H -3.226 0.019 0.390", "H -0.525 -1.956 0.465", "H -0.972 -1.120 1.820", "H 0.968 1.838 -0.012", "H -0.256 2.384 0.997", "H 1.280 -0.970 1.300", "H 2.479 -0.158 1.880", "H 1.489 -0.440 -1.556", "H 2.532 -0.713 -0.451"], "saddle 1": ["N -1.150 1.063 -1.377", "Si -0.754 0.113 -0.015", "N -2.049 0.617 1.047", "N -0.820 -1.571 0.261", "N 0.740 0.810 0.883", "O 2.731 -0.988 0.223", "O 0.970 -0.458 -1.376", "H -2.072 1.482 -1.460", "H -0.639 1.036 -2.251", "H -2.290 1.606 1.088", "H -2.099 0.221 1.983", "H -0.211 -2.259 -0.167", "H -1.629 -1.984 0.715", "H 0.992 1.739 0.527", "H 0.537 0.929 1.881", "H 3.571 -0.590 -0.046", "H 1.599 0.198 0.792", "H 1.828 -0.772 -0.743", "H 0.745 -1.193 -1.965"], "intermediate 1": ["N -1.534 0.282 -0.082", "Si 0.194 0.424 -0.411", "N 1.214 0.184 1.010", "N 0.860 0.386 -2.011", "N 0.171 -1.687 -0.525", "O -1.068 0.054 2.738", "O 0.234 2.161 -0.340", "H -2.042 -0.545 -0.391", "H -2.084 1.107 -0.317", "H 1.827 0.967 1.234", "H -0.135 0.082 2.410", "H 0.797 -0.422 -2.623", "H 0.894 1.248 -2.548", "H -0.431 -2.035 -1.276", "H 1.103 -2.076 -0.696", "H -1.522 0.132 1.863", "H -0.169 -2.111 0.342", "H 1.743 -0.679 1.115", "H -0.051 2.529 0.507"], "saddle 2": ["N 0.799 -0.876 1.230", "Si 0.622 -0.447 -0.432", "N 0.151 1.209 -0.770", "N -0.002 -1.609 -1.547", "N -1.895 -0.443 0.323", "O 0.247 2.670 1.604", "O 2.267 -0.432 -0.822", "H 1.691 -0.650 1.667", "H 0.039 -0.737 1.887", "H -0.807 1.359 -1.079", "H 0.551 2.042 2.276", "H -0.960 -1.936 -1.470", "H 0.614 -2.387 -1.780", "H -2.161 -1.325 0.766", "H -2.558 -0.293 -0.441", "H 0.228 2.134 0.757", "H -2.074 0.294 1.009", "H 0.772 1.681 -1.430", "H 2.476 -0.252 -1.749"], "the products' complex": ["N 0.434 2.087 0.264", "Si 0.550 0.766 -0.818", "N 1.348 1.383 -2.205", "N 1.282 -0.483 0.155", "N -2.238 -1.638 0.100", "O -0.146 -0.791 2.573", "O -0.819 0.091 -1.430", "H -1.346 -0.550 -0.847", "H 0.160 1.943 1.233", "H 2.218 1.900 -2.101", "H 1.354 0.842 -3.067", "H 2.213 -0.277 0.520", "H 1.304 -1.416 -0.259", "H -1.693 -2.474 0.321", "H -3.101 -1.959 -0.346", "H 0.357 -0.685 1.719", "H 0.481 -0.522 3.260", "H -2.505 -1.222 0.995", "H 0.147 3.005 -0.066"], "saddle 3": ["N 0.156 1.167 1.137", "Si 0.624 0.456 -0.338", "N -0.931 -0.278 -1.065", "N 1.894 -0.623 -0.687", "N 0.997 1.817 -1.320", "O -2.459 -1.237 1.199", "O -0.016 -1.697 1.073", "H 0.553 2.066 1.398", "H -0.092 0.603 1.943", "H -1.377 0.373 -1.722", "H -0.735 -1.139 -1.588", "H 2.801 -0.252 -0.960", "H 1.957 -1.505 -0.189", "H 0.429 2.660 -1.281", "H 1.398 1.693 -2.246", "H -1.633 -0.527 -0.337", "H -2.612 -0.499 1.807", "H -1.418 -1.455 1.266", "H 0.464 -1.624 1.909"], "intermediate 2": ["N 0.415 0.335 -1.492", "Si 0.550 -0.053 0.224", "N -1.108 -1.313 -0.135", "N 1.384 -1.491 0.725", "N -0.546 0.841 1.275", "O 1.855 1.050 0.548", "O -1.637 2.284 -0.937", "H 0.080 -0.376 -2.140", "H 1.225 0.793 -1.905", "H -1.448 -1.769 0.716", "H -0.894 -2.063 -0.799", "H 2.234 -1.405 1.276", "H 0.937 -2.390 0.877", "H -0.086 1.459 1.942", "H -1.284 0.334 1.761", "H 2.655 0.880 0.032", "H -1.898 -0.793 -0.525", "H -1.445 1.961 -0.022", "H -0.990 1.715 -1.421"]}, "run_times": ["search by a learned potential (OrbMol-v2) plus a model of solvation, 3 runs (12 to 19 atoms): 99 to 847 s each on 16 vCPUs (AMD EPYC).", "convergence of saddles, with the descents to their ends, by B3LYP-D4 in C-PCM water, in PySCF, 3 runs (19 atoms): 370 to 425 s each on 4 vCPUs (AMD EPYC).", "relaxation of the lowest candidates by B3LYP-D4 in C-PCM water, in PySCF, 9 runs (3 to 19 atoms): 16 to 544 s each on 4 vCPUs (AMD EPYC, Intel Xeon).", "vibrations by B3LYP-D4 in C-PCM water, in PySCF, 7 runs (19 atoms): 172 to 318 s each on 16 vCPUs (AMD EPYC, Intel Xeon).", "vibrations by B3LYP-D4 in C-PCM water, in PySCF, 5 runs (3 to 13 atoms): 7 to 191 s each on 4 vCPUs (AMD EPYC).", "search by a learned potential (OrbMol-v2) plus a model of solvation, 3 runs (3 to 6 atoms): 10 to 25 s each on 4 vCPUs (AMD EPYC).", "def2-TZVPD single points in PySCF, in four functionals in SMD water, and in ωB97M-V also in C-PCM and a vacuum, 12 runs (3 to 19 atoms): 14 to 289 s each on 4 vCPUs (AMD EPYC, Intel Xeon)."]}